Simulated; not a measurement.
{"formula": "Cu4Ag", "space_group": "Pmmn", "property": "Bader charges", "method": {"name": "r²SCAN, with Bader's analysis of the density", "program": "our DFT code", "known_error": "In our tests on over 100 crystals, our DFT code's and VASP's mean charges of an element differed by 0.01 e in the median, and by about 0.3 e at most, in perchlorates, where our DFT code's match a calculation with all the electrons."}, "notes": ["Sites are numbered by element in the order of the structure's list, and are given only where an element's atoms differ by 0.05 e or more.", "A Bader charge is not an oxidation state: in a salt it's usually smaller, and in an alloy it also counts how the atoms share the space.", "Our own script averages the atoms' charges, and gives any maximum of the density on a bond between two like atoms of a non-metal or metalloid to those atoms.", "Electrons between the atoms, as in an electride, count as an atom's unless the density has a maximum there."], "structure": {"origin_choice": 2, "cell": {"a": 2.706, "b": 3.312, "c": 14.164}, "sites": [["Cu", "2a", 0.25, 0.25, 0.0455], ["Cu", "2a", 0.25, 0.25, 0.2281], ["Cu", "2a", 0.25, 0.25, 0.6827], ["Cu", "2a", 0.25, 0.25, 0.8635], ["Ag", "2a", 0.25, 0.25, 0.4315]], "relaxed_in": "r²SCAN", "starting_structure": "a calculated one from the Open Quantum Materials Database"}, "values": {"mean_charges_e": {"Cu": 0.02, "Ag": -0.06}, "charges_of_unlike_sites_e": {"Cu1": 0.0, "Cu2": 0.01, "Cu3": 0.05, "Cu4": 0.0}, "mean_basin_volumes_Å3": {"Cu": 11.7, "Ag": 16.7}}, "ground_state": {"method": "r²SCAN", "program": "our DFT code", "energy_above_hull_meV_per_atom": 54, "magnetic_order": "none"}, "run_times": {"this_property": ["Our DFT code, r²SCAN single point with Bader charges (10 atoms, 702 k-points): 31 s on 4 vCPUs (AMD EPYC)."]}}